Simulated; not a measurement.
{"formula": "Sr2FeAuO6", "space_group": "C2/m", "property": "magnetic ordering temperature, exchange couplings and magnons", "method": {"name": "r²SCAN linear response, with a classical Monte Carlo", "program": "The DFT code and UppASD 6.0.2"}, "notes": ["These values belong to the calculated collinear order, which may well not be the real one, and another order would have others.", "The spins are turned slightly, with all the electrons free to relax, and the energy is mapped on E = −Σ J e·e over pairs of unit vectors, so a positive J favours parallel spins.", "The response leaves out the U with which the crystal was relaxed.", "The model leaves out anisotropy, which can hold a collinear order against a small gain.", "The Curie–Weiss temperature is much rougher than an ordering temperature, and can have the wrong sign where couplings compete.", "A coupling's neighbours are the number of such pairs that an atom of its first site has, on average.", "With the same couplings, quantum spins S would have mean-field and Curie–Weiss temperatures (S + 1)/S times as large as these classical ones.", "The values leave out spin–orbit coupling.", "The remaining notes are on the crystal's structure and ground state.", "In our tests on oxides, the gap in r²SCAN with a U missed measured ones by 0.5 eV on average, and was about as often too wide as too narrow.", "r²SCAN+U can choose the wrong magnetic order, or give one to a crystal that really has none."], "caution": "Some of these results are doubtful; see the notes after them.", "values": {"neel_temperature_K": null, "mean_field_temperature_K": null, "curie_weiss_temperature_K": -413, "model_keeps_the_order": false, "magnon_bandwidth_meV": null, "mean_spins_with_what_they_induce_μB": {"Fe": 4.73}, "chief_couplings": [{"pair": "Fe–Fe", "distance_Å": 5.56, "neighbours": 2, "spins": "parallel", "J_meV": -0.27}, {"pair": "Fe–Fe", "distance_Å": 5.58, "neighbours": 4, "spins": "parallel", "J_meV": -0.9}, {"pair": "Fe–Fe", "distance_Å": 5.58, "neighbours": 4, "spins": "opposed", "J_meV": -0.5}, {"pair": "Fe–Fe", "distance_Å": 5.65, "neighbours": 2, "spins": "opposed", "J_meV": -1.7}, {"pair": "Fe–Fe", "distance_Å": 7.84, "neighbours": 2, "spins": "opposed", "J_meV": -14.0}, {"pair": "Fe–Fe", "distance_Å": 7.93, "neighbours": 4, "spins": "opposed", "J_meV": -18.4}]}, "structure": {"cell": {"a": 9.668, "b": 5.559, "c": 5.653, "beta": 125.79}, "sites": [["Sr", "4i", 0.2501, 0, 0.7536], ["Fe", "2a", 0, 0, 0], ["Au", "2d", 0, 0.5, 0.5], ["O", "4i", 0.2474, 0, 0.3094], ["O", "8j", 0.0341, 0.2484, 0.7862]], "relaxed_in": "r²SCAN+U (U = 2.5 eV on Fe)", "starting_structure": "a calculated one from the Alexandria database"}, "ground_state": {"method": "r²SCAN+U", "program": "dft", "energy_above_hull_meV_per_atom": 73, "magnetic_order": "antiferromagnetic"}, "notes_on_the_results": {"notes": ["In this calculation it is an insulator.", "All of one atom's couplings add up to: Fe +101 meV. In such a sum each counts as positive where it favours this order. The model fades them out between 7 and 14 Å, and each sum is of the faded ones, though the chief couplings are given whole. In the model, parallel spins lie 104 meV per spin above this order, with the structure held.", "Cooled in UppASD, the model ends in another collinear order, 0.95 meV per spin below this order. That gain is 1.9% of the cooled state's energy. In that state the Fe–Fe pairs at 5.58 Å that are parallel in this order have a mean cosine of −1.00, and the Fe–Fe pairs at 5.58 Å that are opposed in this order have a mean cosine of +1.00.", "In a classical Monte Carlo (UppASD) the cooled state orders at 308 K, against 398 K in mean field. Since that state isn't the collinear order that was calculated, neither of its temperatures is given as a value.", "The response is on a k-mesh of 108 points, with a smearing of 0.05 eV.", "For Cr, Mn, Fe and Ni, r²SCAN's couplings are usually too strong (judging by Alaei et al., arXiv:2504.15764). Classical spins order too low, which partly hides that in the temperature.", "The remaining notes are on the crystal's structure and ground state.", "The crystal's relaxation began in space group R-3 with 10 atoms in the primitive cell, and didn't keep that symmetry."]}, "run_times": {"this_property": ["r²SCAN single point (20 atoms, 75 k-points, spin-polarised, light settings): 11 s on 16 vCPUs (AMD EPYC).", "r²SCAN single point with exchange couplings (20 atoms, 108 k-points, spin-polarised): 2.3 min on 16 vCPUs (Intel Xeon).", "UppASD, classical Heisenberg Monte Carlo temperature scan with the model's ground state (2 spins and 86 couplings per cell, supercells of some thousands of spins): 2.1 min on 2 vCPUs (AMD EPYC).", "Together these used 44 vCPU-minutes."]}}